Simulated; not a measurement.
{"formula": "Sc4IrZnGa2", "space_group": "R-3m", "property": "plasma frequency and Fermi velocity", "method": {"name": "r²SCAN", "program": "The DFT code and BoltzTraP2 26.3.1", "known_error": "In our tests on 28 metals, its plasma frequencies missed the measured ones by 13% in the median and were mostly too high, most of all in the magnets Fe and FeSn, at 1.7 and 2.6 times the measured."}, "notes": ["BoltzTraP2 interpolated the bands from 396 irreducible k-points. The sums over the Fermi surface are at 300 K, without spin–orbit coupling. The plasma frequency is Drude's, unscreened. All electrons are taken to have one mean free path λ, which isn't calculated. Correlations that make electrons heavier are left out."], "structure": {"cell": {"a": 4.676, "c": 22.815}, "sites": [["Sc", "6c", 0, 0, 0.1213], ["Sc", "6c", 0, 0, 0.3722], ["Ir", "3a", 0, 0, 0], ["Zn", "3b", 0, 0, 0.5], ["Ga", "6c", 0, 0, 0.2462]], "relaxed_in": "r²SCAN", "starting_structure": "a calculated one from the Alexandria database"}, "values": {"plasma_frequency_eV": 3.22, "rms_fermi_velocity_1e5_m_per_s": 4.17, "resistivity_times_mean_free_path_1e-16_ohm_m2": 20.7, "lowest_plasma_frequency_eV": 3.1, "highest_plasma_frequency_eV": 3.46, "resistivity_times_mean_free_path_along_best_axis_1e-16_ohm_m2": 18.4, "resistivity_times_mean_free_path_along_worst_axis_1e-16_ohm_m2": 22.1}, "ground_state": {"method": "r²SCAN", "program": "dft", "energy_above_hull_meV_per_atom": 22, "magnetic_order": "none"}, "notes_on_the_results": {"notes": ["The plasma frequency is 3.10 eV in the ab plane and 3.46 along c, with a root mean square of 3.22. On their own k-mesh, these sums have 0.41 states per eV and atom at the Fermi level.", "The resistivity times λ is 22.1 × 10⁻¹⁶ Ω m² in the ab plane and 18.4 along c, with a harmonic mean of 20.7."]}, "run_times": {"this_property": ["r²SCAN single point with band energies, 2 runs (8 atoms, 338 k-points): 13 s (bands at 58 k-points) and 20 s (bands at 144 k-points) on 4 vCPUs (AMD EPYC).", "r²SCAN single point with band energies, 3 runs (8 atoms, 338 k-points): from 13 s (bands at 320 k-points) to 14 s (bands at 396 k-points) on 16 vCPUs (AMD EPYC), summing to 40 s.", "BoltzTraP2, band interpolation and Boltzmann transport, 3 runs (8 atoms, 5 bands): from 4 s (396 irreducible k-points) to 5 s (144 irreducible k-points) on 4 vCPUs (AMD EPYC), summing to 14 s.", "Together these used 14 vCPU-minutes."]}}